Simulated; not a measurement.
{"formula": "Y3MgRhIr2In2", "space_group": "Amm2", "property": "relaxed structure and formation energy", "method": {"name": "r²SCAN", "program": "our DFT code", "known_error": "On alloys and other crystals with few anions or none in our tests, it missed measured formation enthalpies by 0.05 eV per atom and volumes by 1.5% on average. Its competing phases and elements may have used any of our builds. Put on one zero, their energies agreed within 0.13 meV per atom in nine of ten, but about one magnetic run in fifty ended in another state."}, "notes": ["A learned potential took the relaxation's first steps, and DFT finished it. No distortion of lower symmetry was looked for, except any that an order of spins or orbitals brings, so the crystal may be unstable against one.", "The values with spin–orbit coupling rest on a further run, with no atom moved. All the others leave it out. In our tests on six compounds, our DFT code and VASP differed by 0.01 eV per atom on average in the coupling's effect on the formation energy.", "The hull is built from a list of measured and predicted phases of these elements, in the same method. Most of those were relaxed by a learned potential and then loosely by DFT, which in a few left the potential's cell as it was.", "In our tests the cohesive energies of 22 transition metals missed by 0.4 eV per atom on average, and a compound carries its elements' errors in proportion.", "The states at the Fermi level are averaged over about 0.1 eV.", "A label such as Y1 counts that element's sites, in the structure's order.", "Our list of phases has no other structure of this formula, so none was compared."], "structure": {"cell": {"a": 3.959, "b": 12.911, "c": 7.379}, "sites": [["Y", "2a", 0, 0, 0], ["Y", "4d", 0, 0.2084, 0.3911], ["Mg", "2b", 0.5, 0, 0.3488], ["Rh", "2a", 0, 0, 0.5992], ["Ir", "4e", 0.5, 0.1628, 0.0988], ["In", "4e", 0.5, 0.1276, 0.7166]], "relaxed_in": "r²SCAN", "before_relaxation": {"source": "a calculated one from the Open Quantum Materials Database", "space_group": "Amm2", "cell": {"a": 3.977, "b": 12.935, "c": 7.421}, "sites": [["Y", "2a", 0, 0, 0], ["Y", "4d", 0, 0.2074, 0.3921], ["Mg", "2b", 0.5, 0, 0.3466], ["Rh", "2a", 0, 0, 0.5966], ["Ir", "4e", 0.5, 0.1626, 0.0996], ["In", "4e", 0.5, 0.1278, 0.7182]]}}, "values": {"formation_energy_eV_per_atom": -0.777, "energy_above_hull_meV_per_atom": 13, "cohesive_energy_eV_per_atom": 5.06, "band_gap_eV": 0.0, "states_at_fermi_level_per_eV_per_atom": 0.62, "unenhanced_sommerfeld_coefficient_mJ_per_K2_per_mol_of_atoms": 1.45, "density_g_per_cm3": 8.87, "volume_Å3_per_atom": 20.96, "magnetic_order": "none", "formation_energy_with_spin_orbit_eV_per_atom": -0.766, "band_gap_with_spin_orbit_eV": 0.0, "states_at_fermi_level_with_spin_orbit_per_eV_per_atom": 0.61, "dimensions_of_bonding": 3, "is_polar": true, "nearest_neighbours_Å": {"Mg–Rh": 2.71, "Rh–In": 2.72, "Mg–Ir": 2.8, "Y–Rh": 2.96, "Y–Ir": 2.98}, "neighbours": {"Y1": "1 Rh at 2.96 Å, 4 Ir at 2.98 Å, 2 Mg at 3.25 Å and 4 In at 3.32 Å", "Y2": "4 Ir (2 at 2.99 and 2 at 3.01 Å), 1 Rh at 3.10 Å, 4 In (2 at 3.17 and 2 at 3.28 Å) and 2 Mg at 3.35 Å", "Mg": "2 Rh at 2.71 Å, 2 Ir at 2.80 Å, 2 In at 3.18 Å and 6 Y (2 at 3.25 and 4 at 3.35 Å)", "Rh": "2 Mg at 2.71 Å, 4 In at 2.72 Å and 3 Y (1 at 2.96 and 2 at 3.10 Å)", "Ir": "1 Mg at 2.80 Å, 2 In at 2.84 and 2.86 Å and 6 Y (2 at 2.98, 2 at 2.99 and 2 at 3.01 Å)", "In": "2 Rh at 2.72 Å, 2 Ir at 2.84 and 2.86 Å, 6 Y (2 at 3.17, 2 at 3.28 and 2 at 3.32 Å), 1 Mg at 3.18 Å and 1 In at 3.29 Å"}, "shortest_distances_of_other_pairs_Å": {"Y–Y": 3.84, "Mg–Mg": 3.96, "Rh–Rh": 3.96, "Ir–Ir": 3.96}, "lowest_mixture_of_other_formulas": [{"formula": "Y3RhIr2In3", "space_group": "P-62m", "share_of_atoms": 0.5, "formation_energy_eV_per_atom": -0.825, "structure_is_from": "OQMD"}, {"formula": "YMgIr", "space_group": "Pnma", "share_of_atoms": 0.333, "formation_energy_eV_per_atom": -0.714, "structure_is_from": "OQMD"}, {"formula": "YRhIn", "space_group": "Pnma", "share_of_atoms": 0.167, "formation_energy_eV_per_atom": -0.839, "structure_is_by_analogy": true}], "energy_above_that_mixture_meV_per_atom": 13}, "notes_on_the_results": {"notes": ["The formation energy is relative to hcp Y (ferromagnetic in r²SCAN, unlike the real metal; the moments lower that metal by about 40 meV per Y atom), hcp Mg, fcc Rh, fcc Ir and tetragonal In.", "No lower state came from starting with parallel spins."]}, "run_times": {"relaxation_and_ground_state": ["The learned potential PET-MAD, first guess at the structure, which DFT may not use (9 atoms): 14 s on 4 vCPUs (Intel Xeon).", "Our DFT code, r²SCAN single point, 5 runs (9 atoms): from 13 s (168 k-points, light settings) to 32 s (480 k-points) on 4 vCPUs (AMD EPYC), summing to 1.9 min.", "Our DFT code, r²SCAN relaxation, 2 runs (9 atoms): 15 s (225 k-points, 6 steps) and 26 s (480 k-points, 5 steps) on 16 vCPUs (AMD EPYC).", "Our DFT code, r²SCAN single point with band energies (9 atoms, 240 k-points, bands at 211 k-points): 15 s on 16 vCPUs (AMD EPYC).", "Our DFT code, r²SCAN single point with density of states (9 atoms, 128 k-points, 1,024-point k-mesh for the density of states): 13 s on 16 vCPUs (AMD EPYC).", "Our DFT code, r²SCAN+SOC single point with density of states (9 atoms, 128 k-points, 1,024-point k-mesh for the density of states): 39 s on 16 vCPUs (AMD EPYC).", "Together these used 38 vCPU-minutes."]}}